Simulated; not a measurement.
{"formula": "ScFe4Ru", "space_group": "F-43m", "property": "electric field gradients and quadrupole couplings", "method": {"name": "r²SCAN", "program": "dft", "known_error": "In our tests on 74 crystals, none a known magnet or with a U, 83 quadrupole couplings lay typically 10% from the measured ones, but small ones can be far off, and in four salts with nearly degenerate d orbitals Fe's Mössbauer splittings were mostly 1.6 to 3 times too large."}, "notes": ["The gradients are for atoms at rest. Vzz is the tensor's principal value of largest size.", "The gradients are those of the magnetic state, whose order, uneven filling of the orbitals or slight distortion can give a site a gradient or an asymmetry that the structure's symmetry forbids. Where it makes a site's atoms differ, the largest is given.", "The remaining notes are on the crystal's structure and ground state.", "r²SCAN puts the magnetic metals Cr, Fe and Co too low in energy beside many of their compounds, so one that has been made can seem unstable, most of all where that element is among its competing phases.", "r²SCAN can give a metal moments that are too large, or that the real one lacks, and can choose the wrong order."], "caution": "The crystal's structure or ground state is in some doubt; see the notes after the results.", "structure": {"cell": {"a": 6.89}, "sites": [["Sc", "4a", 0, 0, 0], ["Fe", "16e", 0.6251, 0.6251, 0.6251], ["Ru", "4c", 0.25, 0.25, 0.25]], "relaxed_in": "r²SCAN", "starting_structure": "a calculated one from the Alexandria database"}, "values": {"sites": {"Sc": {"Vzz_1e21_V_per_m2": 0.0}, "Fe": {"Vzz_1e21_V_per_m2": -5.93, "asymmetry": 0.0, "Vzz_axis": "along ⟨111⟩"}, "Ru": {"Vzz_1e21_V_per_m2": 0.0}}}, "ground_state": {"method": "r²SCAN", "program": "dft", "energy_above_hull_meV_per_atom": 88, "magnetic_order": "ferromagnetic"}, "notes_on_the_results": {"notes": ["Among the atoms of Fe, Vzz lies along 4 different directions.", "By Löwdin's projections, Fe's d orbitals hold 6.74 electrons, and dxy + dx²−y² − (dxz + dyz)/2 − dz² is −0.17, with z along the axis of Vzz. These counts move charge from anions to cations, so they compare only between sites with like neighbours, and to about 0.03 electron. A positive imbalance makes Vzz more positive, but uneven p orbitals, which aren't counted, often outweigh it.", "The remaining notes are on the crystal's structure and ground state.", "The ground state leaves out spin–orbit coupling, which is strong on Ru, and can change or remove the moments, and with them the order and any gap."]}, "run_times": {"this_property": ["r²SCAN single point with electric field gradients (6 atoms, 17×17×17 k-mesh, spin-polarised): 46 s on 16 vCPUs (Intel Xeon).", "r²SCAN single point with electric field gradients (6 atoms, 13×13×13 k-mesh, spin-polarised): 68 s on 4 vCPUs (Intel Xeon).", "r²SCAN single point (6 atoms, 10×10×10 k-mesh, spin-polarised): 53 s on 4 vCPUs (Intel Xeon).", "Together these used 20 vCPU-minutes."]}}